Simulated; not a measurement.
{"formula": "Mn(H2SO4)2(HSO4)2", "space_group": "P2_1/c", "property": "electric field gradients and quadrupole couplings", "method": {"name": "r²SCAN+U+rVV10 (U = 1.7 eV on Mn)", "program": "dft", "known_error": "In our tests on 74 crystals, none a known magnet or with a U, 83 quadrupole couplings lay typically 10% from the measured ones, but small ones can be far off, and in four salts with nearly degenerate d orbitals Fe's Mössbauer splittings were mostly 1.6 to 3 times too large."}, "notes": ["The gradients are for atoms at rest. Vzz is the tensor's principal value of largest size. A coupling is the size of eQVzz/h, for the isotope's tabulated quadrupole moment Q (Stone, IAEA, INDC(NDS)-0833, 2021). A site's number counts its element's sites in the structure's order.", "The gradients are those of the magnetic state, whose order, uneven filling of the orbitals or slight distortion can give a site a gradient or an asymmetry that the structure's symmetry forbids. Where it makes a site's atoms differ, the largest is given. An NQR line leaves out the hyperfine field of that order, which would split it.", "Our tests had no ²H. Where water or a CH₃, NH₃ or NH₄ group turns, a measured coupling is an average, and can be far smaller.", "The remaining notes are on the crystal's structure and ground state.", "In our tests on oxides of divalent Mn or Ni, the gap in r²SCAN with a U was mostly too narrow, by up to 1.8 eV.", "r²SCAN+U+rVV10 can choose the wrong magnetic order, or give one to a crystal that really has none."], "caution": "Some of these results are doubtful; see the notes after them.", "values": {"sites": {"Mn": {"Vzz_1e21_V_per_m2": -1.42, "asymmetry": 0.62, "Vzz_axis": "at 25° to its shortest bond (to O)", "isotope": "55Mn", "quadrupole_coupling_size_MHz": 11.3, "highest_NQR_line_MHz": 3.19}, "H1": {"Vzz_1e21_V_per_m2": 2.36, "asymmetry": 0.17, "isotope": "2H", "quadrupole_coupling_size_MHz": 0.163, "highest_NQR_line_MHz": 0.129}, "H2": {"Vzz_1e21_V_per_m2": 2.81, "asymmetry": 0.15, "isotope": "2H", "quadrupole_coupling_size_MHz": 0.194, "highest_NQR_line_MHz": 0.153}, "H3": {"Vzz_1e21_V_per_m2": 2.31, "asymmetry": 0.15, "isotope": "2H", "quadrupole_coupling_size_MHz": 0.16, "highest_NQR_line_MHz": 0.126}, "S1": {"Vzz_1e21_V_per_m2": 4.26, "asymmetry": 0.96, "isotope": "33S", "quadrupole_coupling_size_MHz": 7.16, "highest_NQR_line_MHz": 4.09}, "S2": {"Vzz_1e21_V_per_m2": 3.33, "asymmetry": 0.36, "isotope": "33S", "quadrupole_coupling_size_MHz": 5.59, "highest_NQR_line_MHz": 2.86}, "O1": {"Vzz_1e21_V_per_m2": 13.4, "asymmetry": 0.14, "isotope": "17O", "quadrupole_coupling_size_MHz": 8.3, "highest_NQR_line_MHz": 2.48}, "O2": {"Vzz_1e21_V_per_m2": 15.1, "asymmetry": 0.73, "isotope": "17O", "quadrupole_coupling_size_MHz": 9.35, "highest_NQR_line_MHz": 2.59}, "O3": {"Vzz_1e21_V_per_m2": 12.8, "asymmetry": 0.12, "isotope": "17O", "quadrupole_coupling_size_MHz": 7.95, "highest_NQR_line_MHz": 2.38}, "O4": {"Vzz_1e21_V_per_m2": 15.0, "asymmetry": 0.89, "isotope": "17O", "quadrupole_coupling_size_MHz": 9.28, "highest_NQR_line_MHz": 2.5}, "O5": {"Vzz_1e21_V_per_m2": 13.9, "asymmetry": 0.12, "isotope": "17O", "quadrupole_coupling_size_MHz": 8.63, "highest_NQR_line_MHz": 2.58}, "O6": {"Vzz_1e21_V_per_m2": 13.4, "asymmetry": 0.06, "isotope": "17O", "quadrupole_coupling_size_MHz": 8.31, "highest_NQR_line_MHz": 2.49}, "O7": {"Vzz_1e21_V_per_m2": 14.9, "asymmetry": 0.77, "isotope": "17O", "quadrupole_coupling_size_MHz": 9.19, "highest_NQR_line_MHz": 2.53}, "O8": {"Vzz_1e21_V_per_m2": 13.8, "asymmetry": 0.3, "isotope": "17O", "quadrupole_coupling_size_MHz": 8.54, "highest_NQR_line_MHz": 2.52}}}, "structure": {"cell": {"a": 5.104, "b": 15.274, "c": 7.752, "beta": 104.93}, "sites": [["Mn", "2a", 0, 0, 0], ["H", "4e", 0.1539, 0.2267, 0.7915], ["H", "4e", 0.2745, 0.5254, 0.0875], ["H", "4e", 0.4566, 0.7404, 0.8662], ["S", "4e", 0.1407, 0.6698, 0.2498], ["S", "4e", 0.4173, 0.0858, 0.7497], ["O", "4e", 0.0258, 0.1137, 0.1726], ["O", "4e", 0.0328, 0.2429, 0.3584], ["O", "4e", 0.2855, 0.6302, 0.1335], ["O", "4e", 0.2678, 0.0397, 0.5734], ["O", "4e", 0.3005, 0.0576, 0.8925], ["O", "4e", 0.2947, 0.5661, 0.7144], ["O", "4e", 0.3378, 0.7151, 0.4079], ["O", "4e", 0.36, 0.179, 0.7071]], "relaxed_in": "r²SCAN+U+rVV10 (U = 1.7 eV on Mn)", "starting_structure": "a calculated one from the Materials Project"}, "ground_state": {"method": "r²SCAN+U+rVV10", "program": "dft", "energy_above_hull_meV_per_atom": 0, "magnetic_order": "ferromagnetic", "kind_of_order_is_decided_in_this_method": false}, "notes_on_the_results": {"notes": ["By Löwdin's projections, Mn's d orbitals hold 5.17 electrons, and dxy + dx²−y² − (dxz + dyz)/2 − dz² is 0.00, with z along the axis of Vzz. These counts move charge from anions to cations, so they compare only between sites with like neighbours, and to about 0.03 electron. A positive imbalance makes Vzz more positive, but uneven p orbitals, which aren't counted, often outweigh it.", "Where the asymmetry is near 1, Vzz's sign and axis say little.", "The remaining notes are on the crystal's structure and ground state.", "The magnetic order is undecided, since the lowest states are too close to rank with confidence.", "The gap depends on the order: in r²SCAN+U+rVV10 and on the same k-points, another state, with opposed spins and no net moment, has a gap that is 0.24 eV wider."]}, "run_times": {"this_property": ["r²SCAN+U+rVV10 single point with electric field gradients (54 atoms, 72 k-points, spin-polarised): 86 s on 16 vCPUs (AMD EPYC).", "r²SCAN+U+rVV10 single point (54 atoms, 72 k-points, spin-polarised): 1.8 min on 16 vCPUs (AMD EPYC).", "Together these used 51 vCPU-minutes."]}}